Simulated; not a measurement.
{"formula": "Al2Te2O7", "space_group": "C2/c", "property": "relaxed structure and formation energy", "method": {"name": "r²SCAN", "program": "our DFT code", "known_error": "On oxides and halides in our tests, it missed measured formation enthalpies by 0.07 eV per atom and volumes by 1% on average. Its competing phases and elements may have used any of our builds. Put on one zero, their energies agreed within 0.13 meV per atom in nine of ten, but about one magnetic run in fifty ended in another state."}, "notes": ["A learned potential took the relaxation's first steps, and DFT finished it. No distortion of lower symmetry was looked for, except any that an order of spins or orbitals brings, so the crystal may be unstable against one.", "The values with spin–orbit coupling rest on a further run, with no atom moved. All the others leave it out. In our tests on six compounds, our DFT code and VASP differed by 0.01 eV per atom on average in the coupling's effect on the formation energy.", "The hull is built from a list of measured and predicted phases of these elements, in the same method. Most of those were relaxed by a learned potential and then loosely by DFT, which in a few left the potential's cell as it was.", "A label such as O1 counts that element's sites, in the structure's order.", "The formation energy is relative to fcc Al, trigonal Te and O₂ molecules.", "Our list of phases has no other structure of this formula, so none was compared.", "The gap in r²SCAN is typically 20 to 30% too narrow, by our tests."], "values": {"formation_energy_eV_per_atom": -1.999, "energy_above_hull_meV_per_atom": 93, "cohesive_energy_eV_per_atom": 4.87, "band_gap_eV": 3.4, "gap_is_direct": false, "least_direct_gap_eV": 3.44, "density_g_per_cm3": 4.47, "volume_Å3_per_atom": 14.23, "magnetic_order": "none", "formation_energy_with_spin_orbit_eV_per_atom": -1.987, "band_gap_with_spin_orbit_eV": 3.38, "least_direct_gap_with_spin_orbit_eV": 3.41, "dimensions_of_bonding": 3, "is_polar": false, "nearest_neighbours_Å": {"Al–O": 1.75, "Te–O": 1.85}, "neighbours": {"Al": "5 O at 1.75 to 1.97 Å [AlO₅ square pyramid]", "Te": "4 O at 1.85 to 2.11 Å", "O1": "2 Te at 1.99 Å (132° apart)", "O2": "2 Al at 1.81 and 1.84 Å (98° apart) and 1 Te at 2.11 Å", "O3": "1 Al at 1.75 Å and 1 Te at 1.85 Å (Al–O–Te 176°)", "O4": "2 Al at 1.84 and 1.97 Å and 1 Te at 1.94 Å"}, "shortest_distances_of_other_pairs_Å": {"Al–Al": 2.76}, "lowest_mixture_of_other_formulas": [{"formula": "Al2TeO6", "space_group": "P4_2/mnm", "share_of_atoms": 0.654, "formation_energy_eV_per_atom": -2.38, "structure_is_by_analogy": true}, {"formula": "Al2Te4O11", "space_group": "P2_1/c", "share_of_atoms": 0.309, "formation_energy_eV_per_atom": -1.728, "structure_is_from": "the Materials Project"}, {"formula": "Te", "share_of_atoms": 0.036}], "energy_above_that_mixture_meV_per_atom": 93}, "structure": {"cell": {"a": 7.378, "b": 7.46, "c": 11.446, "beta": 96.55}, "sites": [["Al", "8f", 0.0634, 0.1721, 0.488], ["Te", "8f", 0.2194, 0.4824, 0.1914], ["O", "4e", 0, 0.5909, 0.25], ["O", "8f", 0.0673, 0.048, 0.915], ["O", "8f", 0.0819, 0.3181, 0.0986], ["O", "8f", 0.2166, 0.3052, 0.5928]], "relaxed_in": "r²SCAN", "before_relaxation": {"source": "a calculated one from the Alexandria database", "space_group": "C2/c", "cell": {"a": 7.435, "b": 7.587, "c": 11.6, "beta": 96.4}, "sites": [["Al", "8f", 0.0629, 0.1719, 0.4892], ["Te", "8f", 0.2207, 0.477, 0.1881], ["O", "4e", 0, 0.5795, 0.25], ["O", "8f", 0.0487, 0.0413, 0.9075], ["O", "8f", 0.0914, 0.3209, 0.0855], ["O", "8f", 0.2203, 0.3082, 0.5917]]}}, "notes_on_the_results": {"notes": ["Through its 5 O, Al shares edges with 2 Al and 1 Te, and corners with 3 Te. Through its 4 O, Te shares an edge with 1 Al, and corners with 3 Al and 1 Te (Te–O–Te 132°).", "No moments survive from a start with parallel spins.", "The band gap is indirect, from a point near k = (0.46, 0.04, −0.21) to the zone-boundary point k = (0, 1, 0). The least direct gap lies at the zone-boundary point k = (0, 1, 0). Here k is in the reciprocal axes of the conventional cell."]}, "run_times": {"relaxation_and_ground_state": ["The learned potential PET-MAD, first guess at the structure, which DFT may not use (22 atoms): 17 s on 4 vCPUs (AMD EPYC).", "Our DFT code, r²SCAN single point, 2 runs (22 atoms): 8 s (24 k-points) and 18 s (30 k-points, spin-polarised) on 4 vCPUs (AMD EPYC).", "Our DFT code, r²SCAN single point (22 atoms, 120 k-points): 8 s on 16 vCPUs (AMD EPYC).", "Our DFT code, r²SCAN relaxation (22 atoms, 30 k-points, 9 steps): 10 s on 16 vCPUs (AMD EPYC).", "Our DFT code, r²SCAN single point with band energies, 2 runs (22 atoms, 30 k-points): 7 s (bands at 26 k-points) and 11 s (bands at 78 k-points) on 16 vCPUs (AMD EPYC).", "Our DFT code, r²SCAN+SOC single point with band energies (22 atoms, 24 k-points, bands at 11 k-points): 13 s on 16 vCPUs (AMD EPYC).", "Together these used 16 vCPU-minutes."]}}